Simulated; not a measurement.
{"formula": "C12H18Cl4N4Zn", "space_group": "P-1", "property": "spin–orbit splittings at the band edges", "method": {"name": "r²SCAN with spin–orbit coupling", "program": "dft", "known_error": "In our tests on 11 semiconductors with no atom heavier than tellurium, r²SCAN's split-off energies were typically 5% under the measured ones (in Carrier and Wei, arXiv:cond-mat/0403409), while its gaps are usually too narrow, and its spin splittings have had only one test against measurement (Sakano et al., arXiv:1205.3005)."}, "notes": ["The bands, and so the gap, were made self-consistent with spin–orbit coupling, with no atom moved.", "The crystal has an inversion, which with time reversal keeps every level twofold, so no band's spins are split.", "Coordinates of k are in the reciprocal axes of the conventional cell.", "The remaining notes are on the crystal's structure and ground state.", "In a crystal of molecules, the gap in r²SCAN+rVV10 was typically 35 to 45% narrower than by G₀W₀ in our tests."], "structure": {"cell": {"a": 7.335, "b": 7.912, "c": 15.226, "alpha": 79.97, "beta": 80.13, "gamma": 89.25}, "sites": [["N", "2i", 0.1155, 0.3006, 0.003], ["N", "2i", 0.166, 0.7429, 0.9002], ["N", "2i", 0.3199, 0.6587, 0.354], ["N", "2i", 0.3186, 0.4142, 0.4628], ["H", "2i", 0.0544, 0.9136, 0.1729], ["H", "2i", 0.0549, 0.6304, 0.648], ["H", "2i", 0.1112, 0.6966, 0.8522], ["H", "2i", 0.1337, 0.7933, 0.492], ["H", "2i", 0.1613, 0.3526, 0.0527], ["H", "2i", 0.1402, 0.3234, 0.6825], ["H", "2i", 0.2755, 0.1927, 0.8028], ["H", "2i", 0.2654, 0.8876, 0.0314], ["H", "2i", 0.2918, 0.8031, 0.8824], ["H", "2i", 0.2696, 0.7774, 0.3356], ["H", "2i", 0.277, 0.0702, 0.5134], ["H", "2i", 0.2953, 0.0723, 0.6277], ["H", "2i", 0.3719, 0.5899, 0.3056], ["H", "2i", 0.394, 0.3575, 0.4123], ["H", "2i", 0.4252, 0.4989, 0.8964], ["H", "2i", 0.4737, 0.3334, 0.9836], ["H", "2i", 0.4878, 0.1337, 0.5402], ["H", "2i", 0.5228, 0.3056, 0.8691], ["Zn", "2i", 0.313, 0.2049, 0.242], ["C", "2i", 0.0054, 0.8523, 0.1226], ["C", "2i", 0.0615, 0.7604, 0.9789], ["C", "2i", 0.1248, 0.8381, 0.0444], ["C", "2i", 0.1294, 0.5687, 0.5948], ["C", "2i", 0.178, 0.2085, 0.8626], ["C", "2i", 0.1734, 0.661, 0.5087], ["C", "2i", 0.1782, 0.396, 0.6149], ["C", "2i", 0.2375, 0.2863, 0.9266], ["C", "2i", 0.2703, 0.5801, 0.4399], ["C", "2i", 0.2749, 0.3192, 0.5475], ["C", "2i", 0.3372, 0.1386, 0.5584], ["C", "2i", 0.4257, 0.3599, 0.9186], ["Cl", "2i", 0.1173, 0.0389, 0.3521], ["Cl", "2i", 0.1561, 0.4379, 0.1853], ["Cl", "2i", 0.4311, 0.0585, 0.1315], ["Cl", "2i", 0.4406, 0.6971, 0.7075]], "relaxed_in": "r²SCAN+rVV10", "starting_structure": "a measured one from the Crystallography Open Database"}, "values": {"r²SCAN_gap_without_the_coupling_eV": 3.21, "r²SCAN_gap_with_the_coupling_eV": 3.21, "valence_top_at": "zone-boundary point k = (0, 0.5, 0)", "conduction_bottom_at": "zone-boundary point k = (0.5, 0, 0)", "valence_spin_splitting_meV": 0, "valence_spin_splitting_coefficient_α_eV_Å": 0, "conduction_spin_splitting_meV": 0, "conduction_spin_splitting_coefficient_α_eV_Å": 0}, "ground_state": {"method": "r²SCAN+rVV10", "program": "dft", "energy_above_hull_meV_per_atom": 135, "magnetic_order": "none"}, "notes_on_the_results": {"notes": ["Without the coupling, neither edge is a threefold level that lies clear of the other bands, so no split-off energy is given.", "The remaining notes are on the crystal's structure and ground state.", "Its volume ends 7% smaller than in the measured structure from which it began. The calculation leaves out thermal and zero-point expansion."]}, "run_times": {"this_property": ["r²SCAN single point, 2 runs (78 atoms): 18 s (50 k-points) and 21 s (12 k-points) on 16 vCPUs.", "r²SCAN single point with band energies, 2 runs (78 atoms, 12 k-points): 17 s (bands at 51 k-points) and 86 s (bands at 61 k-points) on 16 vCPUs.", "r²SCAN+SOC single point with band energies (78 atoms, 12 k-points, with a search for the band edges over many further k-points): 48 s on 16 vCPUs (Intel Xeon).", "Together these used 51 vCPU-minutes."]}}